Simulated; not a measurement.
{"formula": "Mg5Pd", "space_group": "Pmma", "property": "relaxed structure and formation energy", "method": {"name": "r²SCAN", "program": "dft", "known_error": "On alloys and other crystals with few anions or none in our tests, it missed measured formation enthalpies by 0.05 eV per atom and volumes by 1.5% on average. Its competing phases and elements may have used any of our builds. Put on one zero, their energies agreed within 0.13 meV per atom in nine of ten, but about one magnetic run in fifty ended in another state."}, "notes": ["The hull is built from a list of measured and predicted phases of these elements, in the same method. Most of those were relaxed by a learned potential and then loosely by DFT, which in a few left the potential's cell as it was.", "In our tests the cohesive energies of 22 transition metals missed by 0.4 eV per atom on average, and a compound carries its elements' errors in proportion.", "The states at the Fermi level are averaged over about 0.1 eV.", "A label such as Mg1 counts that element's sites, in the structure's order.", "The formation energy is relative to hcp Mg and fcc Pd (ferromagnetic in r²SCAN, unlike the real metal; the moments lower that metal by about 10 meV per Pd atom)."], "caution": "Some of these results are doubtful; see the notes after them.", "values": {"formation_energy_eV_per_atom": -0.236, "energy_above_hull_meV_per_atom": 52, "cohesive_energy_eV_per_atom": 2.34, "band_gap_eV": 0.0, "states_at_fermi_level_per_eV_per_atom": 0.37, "unenhanced_sommerfeld_coefficient_mJ_per_K2_per_mol_of_atoms": 0.88, "density_g_per_cm3": 3.09, "volume_Å3_per_atom": 20.42, "magnetic_order": "none", "dimensions_of_bonding": 3, "is_polar": false, "nearest_neighbours_Å": {"Mg–Pd": 2.73}, "neighbours": {"Mg1": "2 Pd at 2.76 Å and 10 Mg (4 at 2.98, 4 at 3.05 and 2 at 3.22 Å) [cuboctahedron]", "Mg2": "1 Pd at 3.05 Å and 12 Mg at 3.14 to 3.42 Å", "Mg3": "2 Pd at 2.77 Å and 10 Mg at 2.98 to 3.32 Å [anticuboctahedron]", "Mg4": "2 Pd at 2.73 Å (72° apart) and 10 Mg at 3.05 to 3.42 Å", "Pd": "9 Mg at 2.73 to 3.05 Å and 2 Pd at 3.22 Å"}, "lowest_mixture_of_other_formulas": [{"formula": "Mg26Pd7", "space_group": "Fm-3", "share_of_atoms": 0.786, "formation_energy_eV_per_atom": -0.366, "structure_is_by_analogy": true}, {"formula": "Mg", "share_of_atoms": 0.214}], "energy_above_that_mixture_meV_per_atom": 52}, "structure": {"cell": {"a": 9.472, "b": 3.219, "c": 8.035}, "sites": [["Mg", "2a", 0, 0, 0], ["Mg", "2e", 0.25, 0, 0.4433], ["Mg", "2f", 0.25, 0.5, 0.1047], ["Mg", "4j", 0.0498, 0.5, 0.6823], ["Pd", "2e", 0.25, 0, 0.8234]], "relaxed_in": "r²SCAN", "before_relaxation": {"source": "a calculated one from the Alexandria database", "space_group": "Pmma", "cell": {"a": 9.106, "b": 3.79, "c": 7.532}, "sites": [["Mg", "2a", 0, 0, 0], ["Mg", "2e", 0.25, 0, 0.4217], ["Mg", "2f", 0.25, 0.5, 0.0741], ["Mg", "4j", 0.0613, 0.5, 0.6858], ["Pd", "2e", 0.25, 0, 0.8024]]}}, "notes_on_the_results": {"notes": ["DFT reaches this structure both by itself and after a learned potential has taken the relaxation's first steps. No distortion of lower symmetry was looked for, except any that an order of spins or orbitals brings, so the crystal may be unstable against one.", "The crystal's relaxation moved far from the starting structure.", "Another structure of this formula, one from Alexandria in space group P4/mmm, lies 13 meV per atom below the crystal. That structure has a formation energy of −0.249 eV per atom and 20.1 Å³ per atom, and is listed with 6 atoms in its primitive cell. On its own mesh of k-points, that structure's gap is zero in r²SCAN.", "No moments survive from a start with parallel spins."]}, "run_times": {"relaxation_and_ground_state": ["The learned potential PET-MAD, first guess at the structure, which DFT may not use (12 atoms): 15 s on 4 vCPUs (AMD EPYC).", "r²SCAN single point, 4 runs (12 atoms): from 11 s (144 k-points, light settings) to 24 s (144 k-points, spin-polarised, light settings) on 4 vCPUs (Intel Xeon), summing to 68 s.", "r²SCAN single point (12 atoms, 390 k-points): 25 s on 16 vCPUs (Intel Xeon).", "r²SCAN relaxation, 2 runs (12 atoms): 20 s (390 k-points, 6 steps) and 24 s (162 k-points, 9 steps) on 16 vCPUs (Intel Xeon).", "r²SCAN relaxation, 2 runs (12 atoms): 17 s (72 k-points, 3 steps) and 34 s (60 k-points, 11 steps) on 4 vCPUs (Intel Xeon).", "r²SCAN single point with band energies (12 atoms, 192 k-points, bands at 176 k-points): 14 s on 16 vCPUs (Intel Xeon).", "Together these used 31 vCPU-minutes."]}}